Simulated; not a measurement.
{"property": "adsorption energy", "adsorbate": "SiH(NMe2)3", "adsorbate_name": "tris(dimethylamino)silane", "adsorbate_formula": "C6H19N3Si", "surface": "Ru(0001), with a quarter layer of O in hcp hollows (2×2)", "series": ["Adsorption of the dimethylaminosilanes on Ru(0001), with a quarter layer of O in hcp hollows (2×2), changing the number of amino groups", "Adsorption of SiH(NMe2)3 on metals with adsorbed O, changing the metal, with its usual cover of O", "Adsorption of SiH(NMe2)3 on the metals, nitrides and oxides that meet in selective deposition, changing the surface", "Adsorption of SiH(NMe2)3 on Ru(0001), changing how the surface is ended"], "definition": "The energy of the slab with one adsorbate, less those of the relaxed clean slab and the free adsorbate, so that a negative one means binding. It has no zero-point, thermal or spin–orbit term.", "method": "Plane-wave PAW DFT in our DFT code, with a dipole correction and Gaussian smearing of 0.2 eV, extrapolated to none. r²SCAN+rVV10 relaxed the slabs at a cutoff of 570 eV with a shifted 2×2 mesh, and their energies are single points with a shifted 3×3 mesh. rev-vdW-DF2 and vdW-DF2 each relaxed the lowest structure and its references again, with no search of its own (so a looser form may be lower in it) and with the slab scaled to its own lattice, at 510 eV (570 for vdW-DF2). VASP 6.6.1 repeated the main single points at 600 eV, from two starts of the spins and with a free moment. Its slabs had real-space projectors, and each of their starts began with a rough run in RPBE. The free adsorbate is in a box, at Γ with 0.01 eV of smearing, relaxed from a conformer that the learned potential OrbMol chose. Our DFT code's cutoffs are the middle of a smooth edge, and its single points have its search for lower electronic states. The slab's runs have no spin.", "slab": "The slab was cut from the bulk crystal, with 4 atomic layers. The lowest 2 are held at the bulk's places. Its cell has 64 Ru and 4 O, and one adsorbate on one side, which is 0.99 per nm².", "search": "The learned potential PET-MAD with D3 and another learned potential proposed poses from 240 starts and 48 further moves. DFT took a few steps in 13 trials, and went on to relax 6. The search was for the whole molecule, and didn't look for its reactions, whose products may lie much lower. Starts were put in contact, so a barrier may lie between the gas and a structure here.", "known_errors": "This sort of face wasn't checked against measurements. On others r²SCAN+rVV10 mostly bound small adsorbates too strongly, with mean errors of 23% for atoms, radicals and CO on bare metals, 31% for other molecules there and 41% on bare conducting compounds. Against the RPA on its own structures, on Cu, Ru, Mo and TiN, r²SCAN+rVV10 bound molecules more strongly by 0.42 eV on average (44%, in 38 cases), and atoms and radicals by 0.45 eV (12%, in 17). rev-vdW-DF2 did so by 21% and 13%. In 70 random cases, two searches that were at least as thorough as this one differed by over 0.05 eV in five (by up to 1.2 eV, or about 50%), and in a sixth only one of them found a minimum with the molecule whole. So a lower structure is missed in a few per cent or more. In 25 cases, 1.3 to 2 times the area moved the energy by 0.02 eV on average (1%), and 0.19 at most. On ten metallic faces two more held layers moved CO's and O's energies by 0.06 eV on average (2%), and by 0.13 at most.", "adsorption_energy_eV": {"r²SCAN+rVV10": -1.88, "rev-vdW-DF2": -1.51, "vdW-DF2": -0.98, "r²SCAN+rVV10 in VASP": -1.89}, "agreement": "The 3 functionals agree on the sign. They span 0.90 eV, or 48% of r²SCAN+rVV10's value.", "lower_product_from_another_start": {"about": "So in r²SCAN+rVV10 the whole adsorbate is at best metastable. The barrier to this wasn't calculated and may be high, and other products may lie lower.", "binding": "It is split into C6H18N3Si (bonded to the surface's O) and H (bonded to the surface's Ru). Within the adsorbate 1 Si–H bond opened.", "energy_from_the_same_zero_eV": {"r²SCAN+rVV10": -3.11, "rev-vdW-DF2": -2.61, "vdW-DF2": -1.8}}, "log10_of_the_desorption_rate_per_s": {"about": "Only an estimate, which takes the binding energy for the barrier. Its prefactor of 1e16 per second is assumed, and could be off by two or three powers of ten. Each 0.1 eV of error in the energy is about another, and r²SCAN+rVV10 mostly binds too strongly, so the true rate is probably higher, and may lie outside the range. A reaction may come first.", "150 °C": {"r²SCAN+rVV10": -6, "range_over_the_functionals": [-6, 4]}, "300 °C": {"r²SCAN+rVV10": -1, "range_over_the_functionals": [-1, 7]}}, "in_r²SCAN+rVV10": {"geometry": {"about": "A bond here is a distance within 0.4 Å of the sum of two covalent radii, or 0.3 Å with H.", "binding": "1 of its H is bonded to 3 Ru of the surface, in a hollow with no atom of the next layer beneath it.", "bonds_to_the_surface": {"adsorbate H (which had bonds to 1 Si) to surface Ru (which had 1 O among its neighbours)": {"ang": [2.02, 2.03, 2.03], "bond_index_ICOBI": [0.1, 0.1, 0.1]}}, "height_of_its_lowest_C_over_the_outermost_O_ang": 1.73, "its_most_changed_bonds_free_and_adsorbed_ang": {"Si–H": [[1.49, 1.682]], "C–H": [[1.097, 1.132], [1.097, 1.132], [1.099, 1.132], [1.101, 1.095]], "Si–N": [[1.718, 1.703], [1.716, 1.703], [1.713, 1.703]]}, "largest_move_in_the_slab_but_for_H_ang": {"O": 0.05}, "shortest_distance_to_its_periodic_images_ang": 4.63}, "parts_of_the_energy_eV": {"straining_the_slab": 0.12, "straining_the_adsorbate": 0.49, "between_its_periodic_images_without_the_slab": -0.02, "joining_the_two_in_those_shapes": -2.47}, "rVV10's_term_within_the_whole_eV": -1.06, "bader_charges_e": {"net_on_the_adsorbate's_atoms": 0.29, "at_its_closest_bonds_before_and_after": {"adsorbate H (which had bonds to 1 Si)": [-0.72, -0.57], "surface Ru (which had 1 O among its neighbours)": [0.24, 0.26]}}, "dipole_of_the_free_adsorbate_debye": 0.69, "work_function_clean_and_covered_eV": [5.29, 3.45], "d_band_centre_of_the_clean_site_from_the_fermi_level_eV": {"Ru": -1.81}, "other_relaxed_structures": [{"binding": "1 of its H is bonded to 1 Ru of the surface.", "closest_bonds": ["adsorbate H (which had bonds to 1 Si) to surface Ru, 1.80 Å"], "energy_from_the_same_zero_eV": -1.8}, {"binding": "Its H is near enough to the surface's Ru for a long or partial bond.", "closest_bonds": ["adsorbate H (which had bonds to 1 C) to surface Ru, 2.07 Å"], "energy_from_the_same_zero_eV": -1.69}], "structure": {"about": "In Å, from the slab's nearest atom, with z along the outward normal.", "cell_ang": [[10.788, 0.0, 0.0], [-5.394, 9.343, 0.0], [0.0, 0.0, 28.0]], "adsorbate": ["Si 1.30 -0.75 3.03", "H 1.31 -0.75 1.35", "C 3.75 -1.95 2.91", "N 2.44 -1.92 3.50", "C 2.08 -3.16 4.18", "H 4.49 -2.35 3.61", "H 4.07 -0.96 2.59", "H 3.79 -2.65 2.03", "H 1.09 -3.07 4.63", "H 2.80 -3.36 4.98", "H 2.08 -4.01 3.49", "C -0.96 -2.27 2.90", "N -0.29 -1.15 3.50", "C -1.19 -0.22 4.17", "H -0.26 -3.04 2.58", "H -1.60 -1.95 2.02", "H -1.68 -2.72 3.60", "H -1.92 0.20 3.47", "H -0.62 0.59 4.62", "H -1.73 -0.75 4.97", "C 3.00 1.14 4.18", "N 1.74 0.83 3.50", "C 1.11 1.97 2.90", "H 3.41 0.24 4.62", "H 2.81 1.87 4.97", "H 3.73 1.56 3.48", "H 1.71 2.36 2.02", "H 0.09 1.76 2.58", "H 1.09 2.82 3.60"], "nearest_atoms_of_the_slab": ["Ru 0.00 0.00 0.00", "Ru 1.30 -2.26 0.00", "Ru 2.61 0.01 0.00", "Ru -1.40 -2.31 -0.07", "Ru 1.30 2.37 -0.07", "Ru 4.00 -2.31 -0.07", "O -1.43 0.83 1.17", "O 4.04 0.82 1.17", "O 1.31 -3.91 1.17", "Ru -2.83 -0.01 0.01", "Ru -1.40 2.46 0.01", "Ru 2.73 -4.70 0.01", "Ru 4.01 2.46 0.01", "Ru -0.12 -4.70 0.01", "Ru 5.44 -0.02 0.01", "Ru -4.09 -2.23 0.01", "Ru 2.73 4.66 0.02", "Ru 5.28 -4.69 0.01", "O -4.08 -3.87 1.17", "Ru 1.31 0.78 -2.09", "Ru 2.63 -1.51 -2.09", "Ru -0.02 -1.52 -2.09"]}}, "as_the_other_functionals_relaxed_it": {"rev-vdW-DF2": {"lattice_longer_by_percent": 0.5, "bond_from_its_H_to_Ru_ang": 2.05}, "vdW-DF2": {"lattice_longer_by_percent": 3.6, "binding": "1 of its H is bonded to 1 Ru of the surface.", "bond_from_its_H_to_Ru_ang": 1.95}}, "orbital_levels_from_the_vacuum_eV": {"about": "An empty level within 1.2 eV of the vacuum is left out.", "r²SCAN+rVV10": {"free_adsorbate": {"highest_filled": -4.91}}}, "runs_below": "They are those on the slab with its adsorbate, and any that ran out of memory. The references' had like inputs, and are left out with their warnings. The first steps were stopped after six on purpose, which our DFT code can call a failure.", "run_times": ["relaxations with a learned potential, and not DFT (97 atoms): 52 s on one shared H100.", "search for poses with the learned potential PET-MAD-S 1.6.0 and D3 (97 atoms): 1,462 s on 16 vCPUs (AMD EPYC).", "r²SCAN+rVV10 first steps from several poses in our DFT code, 4 runs (97 atoms): 913 to 2,075 s each on 8 vCPUs (AMD EPYC, Intel Xeon).", "r²SCAN+rVV10 relaxation in our DFT code, 3 runs (97 atoms): 86 to 585 s each on 8 vCPUs (AMD EPYC).", "r²SCAN+rVV10 single point in our DFT code, 4 runs (97 atoms): 384 to 2,362 s each on 8 vCPUs (AMD EPYC, Intel Xeon).", "rev-vdW-DF2 relaxation in our DFT code, 2 runs (97 atoms): 135 to 450 s each on 8 vCPUs (AMD EPYC, Intel Xeon).", "rev-vdW-DF2 single point in our DFT code, 2 runs (97 atoms): 168 to 324 s each on 8 vCPUs (Intel Xeon).", "vdW-DF2 relaxation in our DFT code, 2 runs (97 atoms): 332 to 1,186 s each on 8 vCPUs (Intel Xeon).", "vdW-DF2 single point in our DFT code, 2 runs (97 atoms): 120 to 240 s each on 8 vCPUs (AMD EPYC, Intel Xeon)."]}